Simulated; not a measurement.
{"formula": "WFeRh2", "space_group": "I4/mmm", "property": "Bader charges", "method": {"name": "r²SCAN, with Bader's analysis of the density", "program": "our DFT code", "known_error": "In our tests on over 100 crystals, our DFT code's and VASP's mean charges of an element differed by 0.01 e in the median, and by about 0.3 e at most, in perchlorates, where our DFT code's match a calculation with all the electrons."}, "notes": ["A Bader charge is not an oxidation state: in a salt it's usually smaller, and in an alloy it also counts how the atoms share the space.", "Our own script averages the atoms' charges, and gives any maximum of the density on a bond between two like atoms of a non-metal or metalloid to those atoms.", "Electrons between the atoms, as in an electride, count as an atom's unless the density has a maximum there.", "The values leave out spin–orbit coupling.", "The remaining notes are on the crystal's structure and ground state.", "r²SCAN puts the magnetic metals Cr, Fe and Co too low in energy beside many of their compounds, so one that has been made can seem unstable, most of all where that element is among its competing phases.", "r²SCAN can give a metal moments that are too large, or that the real one lacks, and can choose the wrong order."], "structure": {"cell": {"a": 3.849, "c": 7.444}, "sites": [["W", "2a", 0, 0, 0], ["Fe", "2b", 0, 0, 0.5], ["Rh", "4d", 0, 0.5, 0.25]], "relaxed_in": "r²SCAN", "starting_structure": "a calculated one from the Alexandria database"}, "values": {"mean_charges_e": {"W": 0.88, "Fe": 0.42, "Rh": -0.65}, "mean_basin_volumes_Å3": {"W": 13.9, "Fe": 10.5, "Rh": 15.4}}, "ground_state": {"method": "r²SCAN", "program": "our DFT code", "energy_above_hull_meV_per_atom": 55, "magnetic_order": "ferromagnetic"}, "run_times": {"this_property": ["Our DFT code, r²SCAN single point with Bader charges (4 atoms, 3,888 k-points, spin-polarised): 81 s on 4 vCPUs (AMD EPYC)."]}}